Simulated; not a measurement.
{"formula": "BaTiN2", "space_group": "P4/nmm", "property": "large polarons", "method": {"name": "r²SCAN, by Fröhlich's model and Feynman's solution of it, from the band masses, the Born charges and the vibrations at Γ", "program": "dft", "known_error": "In our tests on six simple semiconductors and halides, the electrons' coupling lay within 20% of the value that follows from measurements in five (listed by Devreese, arXiv:cond-mat/0004497) and was half of it in CuCl (whose measured phonon we took from memory), and holes, edges of d or f bands and compounds of Pb, Bi or Po weren't tested."}, "notes": ["Masses are in electron masses, at the polar phonons' energy from each band edge, and α is the Fröhlich coupling. The model leaves out short-range forces, which can trap a carrier whatever its α."], "caution": "Some of these results are doubtful; see the notes after them.", "structure": {"origin_choice": 2, "cell": {"a": 3.985, "c": 8.04}, "sites": [["Ba", "2c", 0.25, 0.25, 0.3309], ["Ti", "2c", 0.25, 0.25, 0.9207], ["N", "2a", 0.75, 0.25, 0], ["N", "2c", 0.25, 0.25, 0.6953]], "relaxed_in": "r²SCAN", "starting_structure": "a calculated one, made by putting other elements into a structure from the Materials Project or the Crystallography Open Database and relaxing it with the learned potential PET-OMat"}, "values": {"electron_frohlich_coupling": 1.11, "electron_polaron_binding_meV": 62, "electron_polaron_mass_m_e": 0.46, "hole_frohlich_coupling": 2.14, "hole_polaron_binding_meV": 122, "hole_polaron_mass_m_e": 2.3, "mean_longitudinal_polar_phonon_meV": 58}, "ground_state": {"method": "r²SCAN", "program": "dft", "energy_above_hull_meV_per_atom": 0, "magnetic_order": "none"}, "notes_on_the_results": {"notes": ["ε∞ is 7.63 and ε₀ is 31.1, and 1/ε∞ − 1/ε₀, as a mean over directions, is 0.0989. The longitudinal polar modes that screen most lie between 19 and 97 meV. One mean stands for them only roughly.", "Electrons, at Γ: the conductivity mass is 0.35, and α uses ⟨√m⟩² = 0.45. Summed over the polar modes, α is 1.11, and with a mean phonon of 55 meV the length √(ħ/2mω) is 12.4 Å. The polaron is bound by 61.7 meV, and its mass is 0.46. With the band's anisotropy, the coupling is taken to add to the polaron's mass as α = 1.58 would in a round band. By direction and band, the masses run from about 0.21 to 5.1 or more, so one mass stands for them only roughly. At 0.39 Å⁻¹ from this edge the band is still within 0.01 eV of it, where even the heaviest fitted mass would put it 0.11 eV away. So the band is flatter along that way than the model takes it to be, or has another valley there, and these carriers' values are rough.", "Holes, at M: the conductivity mass is 1.1, and α uses ⟨√m⟩² = 1.7, over 2 bands. Summed over the polar modes, α is 2.14, and with a mean phonon of 56 meV the length √(ħ/2mω) is 6.3 Å. The polaron is bound by 122 meV, and its mass is 2.3. With the band's anisotropy, the coupling is taken to add to the polaron's mass as α = 3.42 would in a round band. The bands' mixing, which is left out, would make the polaron heavier. By direction and band, the masses run from about 0.31 to 18 or more, so one mass stands for them only roughly.", "With so narrow a calculated gap, ε∞ and a light band's mass can be far off, and the polarons' values with them.", "The remaining notes are on the crystal's structure and ground state.", "At its size, the gap in r²SCAN is typically 20 to 40% too narrow, by our tests, and can be under half the real one."]}, "run_times": {"this_property": ["r²SCAN DFPT Γ-point phonons, permittivity and Born charges with their ground state (8 atoms, 192 k-points, further k-points of its own for the field's response): 35 s on 16 vCPUs (Intel Xeon).", "r²SCAN single point with band energies, 3 runs (8 atoms, 64 k-points): from 7 s (bands at 1 k-point) to 14 s (bands at 49 k-points) on 4 vCPUs (Intel Xeon), summing to 35 s.", "Together these used 12 vCPU-minutes."]}}